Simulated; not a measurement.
{"formula": "LuVO3", "space_group": "Pnma", "property": "lattice thermal conductivity", "of": {"temperature_K": 600}, "method": {"name": "the phonons' Boltzmann equation with three-phonon, four-phonon and isotope scattering but none by spins, and wave-like tunnelling between branches, on forces from r²SCAN+U", "program": "The DFT code, phono3py 4.13 and FourPhonon 1.3, with our own scripts for the force constants", "known_error": "Our test against measurement left out runs that failed such a check."}, "notes": ["Those differ slightly, which adds to the error of any difference between the runs, and can by itself fail a check.", "The crystal is taken as perfectly ordered, and any mixing of its elements on one kind of site, as in a solid solution, would usually lower the conductivity, and greatly if their masses differ widely.", "The forces are those of the ferromagnetic state that was calculated, at 0 K. Heat that the spins carry is left out, and so is their scattering of phonons. That scattering would lower the lattice's part, above all where the spins are disordered. In our test at 300 K, MnF₂, MnO and MnTe, and NiO and Fe₂O₃ with a U, came out at 0.7 to 1.4 times their measured conductivities, but Cr₂O₃ at 3.4 times.", "Wavevectors q are in the reciprocal axes of the conventional cell.", "The remaining notes are on the crystal's structure and ground state.", "In our tests on oxides, the gap in r²SCAN with a U missed measured ones by 0.5 eV on average, and was about as often too wide as too narrow.", "r²SCAN+U can choose the wrong magnetic order, or give one to a crystal that really has none."], "caution": "Some of these results are doubtful; see the notes after them.", "structure": {"cell": {"a": 5.634, "b": 7.479, "c": 5.195}, "sites": [["Lu", "4c", 0.0737, 0.25, 0.4784], ["V", "4a", 0, 0, 0], ["O", "4c", 0.4494, 0.25, 0.6252], ["O", "8d", 0.1864, 0.5617, 0.6912]], "relaxed_in": "r²SCAN+U (U = 1 eV on V)", "starting_structure": "a calculated one from the Materials Project"}, "values": {"conductivity_W_per_m_K": null}, "ground_state": {"method": "r²SCAN+U", "program": "dft", "energy_above_hull_meV_per_atom": 0, "magnetic_order": "ferromagnetic"}, "notes_on_the_results": {"notes": ["The conductivity isn't settled, since the fitted force constants miss the cubic forces by 31.9%, where the limit is 25%. That is a failure of the fit, which in a magnet or a metal can come of the electrons changing their state as the atoms move.", "The solution itself came to 3.40 W/(m K), as a mean over directions. That and the figures below may be far off, and count as no values. The force constants were fitted to the forces in 70 randomly displaced supercells, with Born charges found by perturbation theory with PBEsol+U, on the crystal as relaxed in that.", "By direction, the solution came to 3.55 W/(m K) along a, 3.45 along b and 3.20 along c.", "The heat capacity is 3.53 MJ/(m³ K). In displacements as large as classical thermal motion's, the cubic forces are 21% of the harmonic ones. The strongest bonds set that figure, which says little of a loosely held atom. Over all the modes, most of which carry little heat, the phonons' widths are on average 3.6% of their frequencies. Four-phonon collisions make 10% of the scattering of those that carry the heat.", "Half of the heat is carried by phonons below 64 cm⁻¹, and nine tenths below 297, in a spectrum that reaches 665. Half is carried by free paths of over 20 nm, in modes that hold 0.52% of the heat capacity. Half is carried by phonons that are faster than 2.8 km/s, and half by those that live longer than 6.9 ps. These medians follow whichever modes still carry the heat, so more scattering can raise them.", "By frequency, in steps of 50 cm⁻¹ from zero, the shares of the heat are 26, 45, 6, 2, 6, 6, 3 and 2%, with 5% above 400. By branch, counted from the lowest at each wavevector, the first 6 carry 17, 21, 30, 2, 1 and 0%, and the other 54 together 28%.", "These are the 8 modes with the largest shares of the heat on this mesh of 315 wavevectors, each with its number of equivalent wavevectors, its frequency, speed and lifetime, and their joint share: branch 3 at q = (1/7, 0, 0), ×2, 54 cm⁻¹, 6.0 km/s, 27 ps, 7.9%; branch 3 at q = (0, 0, 1/9), ×2, 43 cm⁻¹, 5.8 km/s, 23 ps, 4.9%; branch 3 at q = (1/7, 1/5, 0), ×4, 77 cm⁻¹, 5.3 km/s, 10 ps, 4.0%; branch 3 at q = (0, 1/5, 0), ×2, 51 cm⁻¹, 5.1 km/s, 15 ps, 3.4%; branch 3 at q = (1/7, 0, 1/9), ×4, 66 cm⁻¹, 5.4 km/s, 8.0 ps, 3.0%; branch 3 at q = (0, 1/5, 1/9), ×4, 64 cm⁻¹, 4.8 km/s, 9.2 ps, 2.9%; branch 1 at q = (1/7, 0, 1/9), ×4, 36 cm⁻¹, 3.1 km/s, 22 ps, 2.7%; branch 2 at q = (1/7, 1/5, 1/9), ×8, 45 cm⁻¹, 3.0 km/s, 11 ps, 2.4%. The modes nearest Γ also stand for the longer waves that the mesh misses, so their shares, and those of the lowest frequencies, depend on the mesh.", "It would be 10% higher without four-phonon scattering, the same with one isotope of each element, and the same by relaxation times, which treat every collision as resisting the flow. Tunnelling between modes gives 16% of it, or 0.54 W/(m K), which is left out of the shares of the heat above. Tunnelling isn't calculated again for any figure in grains, with one isotope or without four-phonon scattering. Our own correction for the longest sound waves, which phono3py's mesh samples poorly, gives 15% of the conductivity. In grains of 100 nm, whose walls scatter every phonon, it is 2.68 W/(m K), or 79% as much.", "A separate calculation of its harmonic spectrum, by frozen waves, found no imaginary mode at its own wavevectors."]}, "run_times": {"this_property": ["Drawing of randomly displaced supercells: 2 s on 4 vCPUs (Intel Xeon).", "r²SCAN+U single point, 68 runs (spin-polarised): from 66 s (60 atoms, 12 k-points) to 19 min (100 atoms, 12 k-points) on 16 vCPUs, summing to 6.0 h.", "r²SCAN+U single point, with its SCF unconverged, 6 runs (spin-polarised): from 12 min (80 atoms, 12 k-points) to 36 min (100 atoms, 2×2×2 k-mesh) on 16 vCPUs, summing to 2.2 h.", "r²SCAN+U single point, 6 runs (spin-polarised): from 27 min (60 atoms, 16 k-points) to 2.7 h (100 atoms, 2×2×2 k-mesh) on 32 vCPUs, summing to 10 h.", "PBEsol+U single point, 4 runs (20 atoms, spin-polarised): from 10 s (24 k-points, light settings) to 19 s (54 k-points) on 4 vCPUs, summing to 57 s.", "PBEsol+U single point (20 atoms, 200 k-points, spin-polarised): 10 s on 16 vCPUs (AMD EPYC).", "PBEsol+U search for the lowest filling of the orbitals, 2 runs (20 atoms, 18 k-points, spin-polarised, light settings): 19 s to 3.4 min each on 4 vCPUs (Intel Xeon).", "PBEsol+U relaxation (20 atoms, 54 k-points, spin-polarised, 6 steps): 14 s on 16 vCPUs (Intel Xeon).", "PBEsol+U single point with band energies, 3 runs (20 atoms, 200 k-points, spin-polarised): from 10 s (bands at 13 k-points) to 23 s (bands at 72 k-points) on 16 vCPUs, summing to 49 s.", "PBEsol+U DFPT permittivity and Born charges with their ground state (20 atoms, 96 k-points, 384-point k-mesh for the field's response in a reduced basis, spin-polarised): 6.6 min on 16 vCPUs (Intel Xeon).", "phono3py and FourPhonon, phonon Boltzmann transport with three-phonon scattering and randomly sampled four-phonon processes, after a fit of force constants to given forces (20 atoms, 315 three-phonon q-points): 6.6 min on 16 vCPUs (Intel Xeon).", "Together these used 455 vCPU-hours."]}}